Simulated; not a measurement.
{"formula": "Ca2CoTiO6", "space_group": "P2_1/c", "property": "refractive index and optical absorption", "method": {"name": "r²SCAN+U by independent particles, moved to HSE06's gap, without excitons, local fields, phonons or spin–orbit coupling", "program": "dft", "known_error": "We have no test on magnets, and in our tests on 54 other crystals with direct gaps over 1.2 eV, it missed the refractive index measured below the gap by 3% on average."}, "notes": ["In a magnet one shift for all transitions is crude, and those within an ion's own shell, which colour many such crystals, are missing.", "The onsets share the error of HSE06's gap. In our tests on 44 magnetic insulators of 3d metals, HSE06 missed the measured gap, mostly an edge of absorption, by 0.7 eV on average, and was usually too wide.", "The remaining notes are on the crystal's structure and ground state.", "In our tests on oxides, the gap in r²SCAN with a U missed measured ones by 0.5 eV on average, and was about as often too wide as too narrow.", "r²SCAN+U can choose the wrong magnetic order, or give one to a crystal that really has none."], "values": {"refractive_index_at_long_wavelengths": 2.59, "electronic_permittivity": 6.71, "refractive_index_at_589_nm": 2.97, "refractive_index_at_589_nm_by_polarisation": {"at 6° from a": 2.94, "nearly perpendicular to the ab plane": 2.97, "along b": 3.0}, "birefringence_at_long_wavelengths": 0.025, "birefringence_at_589_nm": 0.06, "abbe_number": null, "onset_of_direct_absorption_at_1_per_μm_eV": 2.55, "onset_above_band_gap_eV": 0.11, "onset_of_direct_absorption_at_10_per_μm_eV": 2.7, "direct_absorption_at_589_nm_per_μm": 0, "efficiency_of_an_ideal_solar_cell_0.5_μm_thick_by_direct_absorption_percent": 11.4}, "structure": {"cell": {"a": 5.293, "b": 5.324, "c": 9.16, "beta": 125.18}, "sites": [["Ca", "4e", 0.2424, 0.036, 0.7494], ["Co", "2a", 0, 0, 0], ["Ti", "2d", 0.5, 0, 0.5], ["O", "4e", 0.1721, 0.2181, 0.4645], ["O", "4e", 0.2468, 0.7096, 0.4644], ["O", "4e", 0.3132, 0.0124, 0.2449]], "relaxed_in": "r²SCAN+U (U = 2.3 eV on Co and 1.4 eV on Ti)", "starting_structure": "a calculated one from the Alexandria database"}, "ground_state": {"method": "r²SCAN+U", "program": "dft", "energy_above_hull_meV_per_atom": 53, "magnetic_order": "antiferromagnetic"}, "notes_on_the_results": {"notes": ["Every transition is moved up by 0.98 eV, which makes the least direct gap 2.44 eV, as in HSE06. That is also its band gap.", "The transition across r²SCAN+U's least direct gap is forbidden or nearly so: its Kane energy 2|p|²/m is under 0.01 eV. The first transition at that point whose mean Kane energy is 1 eV or more lies 0.35 eV higher.", "The polarisations' onsets lie close together: their spread, from where one reaches 1 per μm to where all do, is 0.05 eV.", "Up to 9 eV, the mean ε₂, smoothed, has peaks of 12 at 3.1 eV and 8.9 at 6.1 eV.", "The mean index rises by 0.7033 from 656 to 486 nm, for an Abbe number of 2.8, which doesn't count, since the crystal absorbs at or near those wavelengths.", "Sunlight (AM1.5G) offers 6.9 mA/cm² above the band gap of 2.44 eV, of which a film 500 nm thick on a mirror, with no reflection at its front, absorbs 5.8. With only the radiative loss of a perfect absorber with that gap, a film's efficiency would be 11.4%."]}, "run_times": {"this_property": ["HSE06 single point with band energies (40 atoms, 16 k-points, bands at 4 k-points, spin-polarised): 4.5 min on 16 vCPUs (AMD EPYC).", "r²SCAN+U single point with independent-particle optics, 2 runs (40 atoms, 96 k-points, spin-polarised): 2.5 min (1 k-point for the optics, 129 empty bands) and 91 min (180 empty bands) on 16 vCPUs (AMD EPYC).", "Together these used 26 vCPU-hours."]}}